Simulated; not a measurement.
{"material": "amorphous Al₀.₇Y₀.₃O₁.₅ on 3C-SiC", "family": "amorphous insulators on silicon, germanium and other cubic channels", "design": {"channel": "3C-SiC", "host": "Al", "guest": "Y", "share": 0.3, "nitrogen": 0}, "what": "one periodic stack of amorphous Al₀.₇Y₀.₃O₁.₅ and 3C-SiC(001), with two interfaces", "formula": "Al25Y11C60O74Si70", "method": "A stack is periodic, with two abrupt interfaces on 3C-SiC(001), and has no native oxide, interlayer, hydrogen or fixed charge. Both of the channel's faces end in Si. The insulator has just enough extra anions to take the electrons of the faces' cut bonds. The insulator was melted and quenched between the faces by the learned potential PET-MAD, with every mass set to 25 u, under restraints that keep the channel whole, its back bonds free of anions, the anions apart and the film unpolarised. Then r²SCAN relaxed it for up to about eight steps at one k-point, with the channel's inner planes held, and lined up the two sides by the potentials at their atoms. The insulator's edges are medians over 6 cells of the glass alone, which PET-MAD quenched and r²SCAN relaxed. They are from PBE0 with 1/ε∞ of exact exchange, in one snapshot of PET-MAD's zero-point and 300 K vibrations. The channel's edges are HSE06's at r²SCAN's lattice, with the valence edge raised as spin–orbit coupling raises r²SCAN's. The code is our DFT code, but for the channel's lattice and spin–orbit shift and the glass's ε∞, which are VASP's.", "check_against_measurements": {"summary": "This method failed its check, against internal photoemission from one group on 12 channels and photoemission from seven groups on silicon. Between channels, a change in the insulator's conduction edge over the channel's valence edge was 0.68 eV off (root mean square), where 0.5 was allowed and predicting no change gives 0.70. A change of insulator was 0.69 eV off for electrons, against 0.64, and 0.87 for holes, against 0.92. Without silica, both were about twice as far off as predicting no change. Against internal photoemission, the conduction edges of insulators other than silica lay 0.5 eV too low on silicon, on average, and 0.5 eV too high on germanium. Barriers for holes were 0.7 eV too high on average, and Al₂O₃'s and HfO₂'s on silicon 0.9 to 2.3 eV too high. Nine of the alloy channels weren't compared, SiGe among them. The channel's gap, which the barrier for electrons subtracts, is unchecked, as are the density, the permittivity and the bonds.", "properties": {}}, "caveats": ["The potential feels no long-range field, and it sets where the ions near the interface end up, and so the interface's dipole. Melting eight pairs again in r²SCAN moved their mean barriers by up to 0.7 eV, and the standard errors leave that out.", "A stack has a gap if r²SCAN gives it over 0.3 eV at its one k-point. The others are averaged in, and the mean is unsound if they are the majority.", "By our own rule, a cell is partly crystallised if its cations' strongest Bragg peak is over half a perfect crystal's. Glassy ones have 0.15 to 0.4 of it, and some lie between.", "The hybrid's gaps of these glasses can miss those of real films by about 2 eV either way. Silica's is 9.9 eV against a measured 8.9 (Afanas'ev and Stesmans, 2000)."], "this_stack": {"electron_barrier_ev": 2.428, "hole_barrier_ev": 1.929, "r2scan_gap_at_one_k_point_ev": 2.275}, "mean_of_all_stacks": {"electron_barrier_ev": 2.552, "hole_barrier_ev": 1.806, "percent_with_a_gap": 100.0}, "partly_crystallised": false, "strongest_bragg_peak_of_the_cations": 0.259, "mean_atom_of_the_channel_faces": {"bonds_to_insulator_anions": 2.05, "bonds_to_insulator_cations": 0.0, "bonds_along_the_face": 0.0, "share_with_under_four_bonds": 0.0}, "largest_force_left_ev_angstrom": 0.417, "quench_ps": 14.1, "structure_from_learned_potential": {"lattice_angstrom": [[8.708, 4.354, 0.0], [-4.354, 8.708, 0.0], [0.0, 0.0, 30.551]], "sites_fractional": [["Si", 0.9864, 0.994, 0.4235], ["Si", 0.2599, 0.1023, 0.4362], ["Si", 0.1703, 0.3975, 0.4303], ["Si", 0.5386, 0.5073, 0.4323], ["Si", 0.3942, 0.8077, 0.4416], ["Si", 0.7099, 0.9016, 0.4261], ["Si", 0.6247, 0.2045, 0.4304], ["Si", 0.8976, 0.2985, 0.4214], ["Si", 0.8136, 0.6031, 0.4199], ["Si", 0.0926, 0.699, 0.4245], ["C", 0.2431, 0.2519, 0.3956], ["C", 0.3482, 0.9555, 0.4007], ["C", 0.4534, 0.6534, 0.4001], ["C", 0.5555, 0.3516, 0.3949], ["C", 0.6524, 0.052, 0.393], ["C", 0.7531, 0.7538, 0.3894], ["C", 0.8524, 0.4499, 0.3874], ["C", 0.9474, 0.1466, 0.389], ["C", 0.0459, 0.8474, 0.3897], ["C", 0.1464, 0.5479, 0.3919], ["Si", 0.1003, 0.1998, 0.3559], ["Si", 0.2025, 0.9006, 0.3581], ["Si", 0.3031, 0.5995, 0.3592], ["Si", 0.3992, 0.3005, 0.3593], ["Si", 0.4969, 0.0022, 0.3596], ["Si", 0.5974, 0.7021, 0.3576], ["Si", 0.6985, 0.3998, 0.3551], ["Si", 0.7975, 0.0991, 0.3548], ["Si", 0.9, 0.8004, 0.3539], ["Si", 0.0024, 0.4999, 0.3541], ["C", 0.15, 0.05, 0.3207], ["C", 0.45, 0.15, 0.3207], ["C", 0.35, 0.45, 0.3207], ["C", 0.65, 0.55, 0.3207], ["C", 0.55, 0.85, 0.3207], ["C", 0.85, 0.95, 0.3207], ["C", 0.75, 0.25, 0.3207], ["C", 0.05, 0.35, 0.3207], ["C", 0.95, 0.65, 0.3207], ["C", 0.25, 0.75, 0.3207], ["Si", 0.0, 0.0, 0.285], ["Si", 0.3, 0.1, 0.285], ["Si", 0.2, 0.4, 0.285], ["Si", 0.5, 0.5, 0.285], ["Si", 0.4, 0.8, 0.285], ["Si", 0.7, 0.9, 0.285], ["Si", 0.6, 0.2, 0.285], ["Si", 0.9, 0.3, 0.285], ["Si", 0.8, 0.6, 0.285], ["Si", 0.1, 0.7, 0.285], ["C", 0.25, 0.25, 0.2494], ["C", 0.35, 0.95, 0.2494], ["C", 0.45, 0.65, 0.2494], ["C", 0.55, 0.35, 0.2494], ["C", 0.65, 0.05, 0.2494], ["C", 0.75, 0.75, 0.2494], ["C", 0.85, 0.45, 0.2494], ["C", 0.95, 0.15, 0.2494], ["C", 0.05, 0.85, 0.2494], ["C", 0.15, 0.55, 0.2494], ["Si", 0.1, 0.2, 0.2138], ["Si", 0.2, 0.9, 0.2138], ["Si", 0.3, 0.6, 0.2138], ["Si", 0.4, 0.3, 0.2138], ["Si", 0.5, 1.0, 0.2138], ["Si", 0.6, 0.7, 0.2138], ["Si", 0.7, 0.4, 0.2138], ["Si", 0.8, 0.1, 0.2138], ["Si", 0.9, 0.8, 0.2138], ["Si", 1.0, 0.5, 0.2138], ["C", 0.15, 0.05, 0.1781], ["C", 0.45, 0.15, 0.1781], ["C", 0.35, 0.45, 0.1781], ["C", 0.65, 0.55, 0.1781], ["C", 0.55, 0.85, 0.1781], ["C", 0.85, 0.95, 0.1781], ["C", 0.75, 0.25, 0.1781], ["C", 0.05, 0.35, 0.1781], ["C", 0.95, 0.65, 0.1781], ["C", 0.25, 0.75, 0.1781], ["Si", 0.0, 0.0, 0.1425], ["Si", 0.3, 0.1, 0.1425], ["Si", 0.2, 0.4, 0.1425], ["Si", 0.5, 0.5, 0.1425], ["Si", 0.4, 0.8, 0.1425], ["Si", 0.7, 0.9, 0.1425], ["Si", 0.6, 0.2, 0.1425], ["Si", 0.9, 0.3, 0.1425], ["Si", 0.8, 0.6, 0.1425], ["Si", 0.1, 0.7, 0.1425], ["C", 0.25, 0.25, 0.1069], ["C", 0.35, 0.95, 0.1069], ["C", 0.45, 0.65, 0.1069], ["C", 0.55, 0.35, 0.1069], ["C", 0.65, 0.05, 0.1069], ["C", 0.75, 0.75, 0.1069], ["C", 0.85, 0.45, 0.1069], ["C", 0.95, 0.15, 0.1069], ["C", 0.05, 0.85, 0.1069], ["C", 0.15, 0.55, 0.1069], ["Si", 0.1017, 0.2019, 0.072], ["Si", 0.2005, 0.8985, 0.0725], ["Si", 0.2993, 0.6018, 0.0722], ["Si", 0.3957, 0.3048, 0.0718], ["Si", 0.5009, 0.9997, 0.0719], ["Si", 0.6032, 0.7032, 0.0706], ["Si", 0.7008, 0.4024, 0.0727], ["Si", 0.7982, 0.0973, 0.0714], ["Si", 0.8947, 0.7998, 0.0704], ["Si", 0.0006, 0.4997, 0.0727], ["C", 0.1488, 0.051, 0.0354], ["C", 0.4463, 0.1568, 0.0355], ["C", 0.3472, 0.454, 0.0358], ["C", 0.6541, 0.5511, 0.0353], ["C", 0.551, 0.8551, 0.0346], ["C", 0.8411, 0.9478, 0.0324], ["C", 0.7503, 0.252, 0.0385], ["C", 0.0531, 0.3504, 0.0367], ["C", 0.9499, 0.6476, 0.0374], ["C", 0.2499, 0.7521, 0.0366], ["Si", 0.9967, 0.9966, 0.0015], ["Si", 0.308, 0.0747, 0.0052], ["Si", 0.1924, 0.4209, 0.0003], ["Si", 0.4994, 0.5058, 0.0024], ["Si", 0.4028, 0.7938, 0.0023], ["Si", 0.6787, 0.9275, 0.9923], ["Si", 0.5978, 0.2203, 0.0037], ["Si", 0.9055, 0.2849, 0.0046], ["Si", 0.8136, 0.5772, 0.0009], ["Si", 0.0951, 0.7083, 0.0031], ["O", 0.7085, 0.2456, 0.677], ["Y", 0.8418, 0.664, 0.5351], ["Y", 0.2949, 0.9851, 0.72], ["Y", 0.2334, 0.8158, 0.8094], ["Al", 0.8529, 0.189, 0.6448], ["Al", 0.0023, 0.434, 0.8265], ["O", 0.6445, 0.0884, 0.9763], ["Al", 0.2441, 0.1975, 0.6414], ["O", 0.1401, 0.012, 0.8387], ["O", 0.1079, 0.1588, 0.6017], ["O", 0.7788, 0.1397, 0.7619], ["Al", 0.4193, 0.5644, 0.8474], ["Y", 0.8412, 0.5118, 0.9027], ["O", 0.8559, 0.4193, 0.9764], ["O", 0.0774, 0.9646, 0.7518], ["O", 0.4969, 0.5258, 0.6033], ["O", 0.6177, 0.365, 0.7601], ["O", 0.6044, 0.994, 0.6517], ["O", 0.7449, 0.8735, 0.5443], ["O", 0.0516, 0.8533, 0.9772], ["Al", 0.1519, 0.526, 0.5211], ["O", 0.5497, 0.3615, 0.9769], ["O", 0.9529, 0.1447, 0.9773], ["O", 0.2262, 0.3786, 0.6169], ["O", 0.0773, 0.8149, 0.6694], ["O", 0.5654, 0.8908, 0.7312], ["O", 0.3, 0.2422, 0.8792], ["O", 0.9906, 0.6203, 0.8165], ["O", 0.8351, 0.8232, 0.7183], ["O", 0.2911, 0.1721, 0.4826], ["Al", 0.6739, 0.4514, 0.8076], ["O", 0.3913, 0.8377, 0.4977], ["O", 0.3656, 0.9624, 0.7873], ["Al", 0.0507, 0.3783, 0.691], ["O", 0.2351, 0.4492, 0.4755], ["O", 0.9475, 0.6486, 0.4501], ["Al", 0.7611, 0.2911, 0.7316], ["O", 0.3759, 0.2285, 0.8019], ["O", 0.956, 0.0688, 0.6733], ["O", 0.6532, 0.8595, 0.9459], ["O", 0.4069, 0.5363, 0.6961], ["O", 0.6921, 0.6214, 0.7879], ["O", 0.2775, 0.7613, 0.7349], ["Al", 0.2354, 0.7747, 0.5249], ["O", 0.57, 0.1004, 0.8541], ["Y", 0.3736, 0.3619, 0.7414], ["Y", 0.9449, 0.0608, 0.801], ["O", 0.0359, 0.4186, 0.5453], ["O", 0.805, 0.8497, 0.6347], ["Y", 0.6235, 0.8661, 0.8753], ["O", 0.4822, 0.4573, 0.4795], ["O", 0.2922, 0.0191, 0.6477], ["O", 0.6901, 0.5597, 0.4521], ["O", 0.8237, 0.4003, 0.8349], ["O", 0.8894, 0.6155, 0.5976], ["O", 0.7995, 0.893, 0.8214], ["Al", 0.4835, 0.6211, 0.6507], ["O", 0.3121, 0.5262, 0.89], ["O", 0.463, 0.1555, 0.7193], ["Al", 0.5511, 0.1545, 0.6688], ["O", 0.4334, 0.2409, 0.6362], ["Y", 0.5678, 0.0635, 0.7787], ["Al", 0.2151, 0.387, 0.9037], ["O", 0.2231, 0.3189, 0.9601], ["Al", 0.4678, 0.2499, 0.8528], ["Al", 0.214, 0.69, 0.6847], ["Y", 0.882, 0.6454, 0.663], ["Al", 0.6849, 0.8625, 0.6855], ["Al", 0.5697, 0.8345, 0.5238], ["O", 0.1402, 0.5672, 0.9771], ["O", 0.4494, 0.6495, 0.9775], ["Al", 0.065, 0.3349, 0.5928], ["O", 0.375, 0.5423, 0.7912], ["O", 0.5474, 0.4197, 0.8507], ["Al", 0.6955, 0.9485, 0.5974], ["O", 0.0712, 0.6931, 0.5221], ["O", 0.811, 0.0964, 0.5981], ["O", 0.7536, 0.6786, 0.8699], ["O", 0.4317, 0.3509, 0.5478], ["O", 0.8514, 0.9467, 0.4521], ["O", 0.2254, 0.7445, 0.4539], ["O", 0.8134, 0.6583, 0.9568], ["Al", 0.4182, 0.2878, 0.4948], ["O", 0.0249, 0.3434, 0.4511], ["O", 0.4446, 0.7473, 0.8474], ["Y", 0.508, 0.6811, 0.7471], ["Al", 0.9768, 0.9221, 0.7056], ["O", 0.5415, 0.1747, 0.4739], ["Al", 0.8267, 0.7093, 0.8167], ["Y", 0.0158, 0.9541, 0.6076], ["O", 0.3528, 0.9412, 0.9764], ["Al", 0.2208, 0.1723, 0.8301], ["O", 0.631, 0.6827, 0.6775], ["O", 0.6022, 0.6558, 0.5313], ["O", 0.7702, 0.2568, 0.4518], ["O", 0.1951, 0.2613, 0.697], ["O", 0.9119, 0.3839, 0.7276], ["O", 0.0985, 0.5519, 0.6873], ["Al", 0.4733, 0.5363, 0.538], ["O", 0.3503, 0.7471, 0.6458], ["O", 0.0834, 0.2765, 0.8101], ["O", 0.0457, 0.4261, 0.8855], ["O", 0.3063, 0.608, 0.5412], ["Al", 0.3545, 0.895, 0.6088], ["O", 0.5118, 0.9042, 0.578], ["O", 0.2146, 0.8781, 0.5723], ["Al", 0.3985, 0.3778, 0.6023], ["O", 0.1159, 0.0294, 0.4539], ["O", 0.5899, 0.8541, 0.4599], ["O", 0.9542, 0.3436, 0.6407]]}, "structure_after_r2scan": {"lattice_angstrom": [[8.708, 4.354, 0.0], [-4.354, 8.708, 0.0], [0.0, 0.0, 30.551]], "sites_fractional": [["Si", 0.9878, 0.995, 0.4225], ["Si", 0.2632, 0.1022, 0.434], ["Si", 0.1728, 0.3994, 0.4289], ["Si", 0.5356, 0.4984, 0.4325], ["Si", 0.3959, 0.8008, 0.4413], ["Si", 0.7108, 0.8995, 0.4252], ["Si", 0.6287, 0.1974, 0.4281], ["Si", 0.9002, 0.2987, 0.4206], ["Si", 0.8132, 0.6023, 0.4206], ["Si", 0.0925, 0.6982, 0.4247], ["C", 0.2445, 0.2524, 0.3943], ["C", 0.35, 0.9528, 0.4003], ["C", 0.4517, 0.648, 0.4002], ["C", 0.5555, 0.3468, 0.3941], ["C", 0.6548, 0.0483, 0.3912], ["C", 0.754, 0.7518, 0.389], ["C", 0.8533, 0.4504, 0.3873], ["C", 0.9484, 0.1473, 0.388], ["C", 0.0461, 0.8468, 0.3895], ["C", 0.1455, 0.549, 0.3909], ["Si", 0.101, 0.2004, 0.3557], ["Si", 0.2029, 0.9, 0.3585], ["Si", 0.3026, 0.599, 0.3593], ["Si", 0.3996, 0.2998, 0.3589], ["Si", 0.4971, 0.0008, 0.3594], ["Si", 0.5973, 0.7004, 0.3581], ["Si", 0.6992, 0.3996, 0.3554], ["Si", 0.7991, 0.0989, 0.3545], ["Si", 0.9004, 0.8001, 0.354], ["Si", 0.0022, 0.5004, 0.3541], ["C", 0.15, 0.05, 0.3207], ["C", 0.45, 0.15, 0.3207], ["C", 0.35, 0.45, 0.3207], ["C", 0.65, 0.55, 0.3207], ["C", 0.55, 0.85, 0.3207], ["C", 0.85, 0.95, 0.3207], ["C", 0.75, 0.25, 0.3207], ["C", 0.05, 0.35, 0.3207], ["C", 0.95, 0.65, 0.3207], ["C", 0.25, 0.75, 0.3207], ["Si", 0.0, 0.0, 0.285], ["Si", 0.3, 0.1, 0.285], ["Si", 0.2, 0.4, 0.285], ["Si", 0.5, 0.5, 0.285], ["Si", 0.4, 0.8, 0.285], ["Si", 0.7, 0.9, 0.285], ["Si", 0.6, 0.2, 0.285], ["Si", 0.9, 0.3, 0.285], ["Si", 0.8, 0.6, 0.285], ["Si", 0.1, 0.7, 0.285], ["C", 0.25, 0.25, 0.2494], ["C", 0.35, 0.95, 0.2494], ["C", 0.45, 0.65, 0.2494], ["C", 0.55, 0.35, 0.2494], ["C", 0.65, 0.05, 0.2494], ["C", 0.75, 0.75, 0.2494], ["C", 0.85, 0.45, 0.2494], ["C", 0.95, 0.15, 0.2494], ["C", 0.05, 0.85, 0.2494], ["C", 0.15, 0.55, 0.2494], ["Si", 0.1, 0.2, 0.2138], ["Si", 0.2, 0.9, 0.2138], ["Si", 0.3, 0.6, 0.2138], ["Si", 0.4, 0.3, 0.2138], ["Si", 0.5, 1.0, 0.2138], ["Si", 0.6, 0.7, 0.2138], ["Si", 0.7, 0.4, 0.2138], ["Si", 0.8, 0.1, 0.2138], ["Si", 0.9, 0.8, 0.2138], ["Si", 1.0, 0.5, 0.2138], ["C", 0.15, 0.05, 0.1781], ["C", 0.45, 0.15, 0.1781], ["C", 0.35, 0.45, 0.1781], ["C", 0.65, 0.55, 0.1781], ["C", 0.55, 0.85, 0.1781], ["C", 0.85, 0.95, 0.1781], ["C", 0.75, 0.25, 0.1781], ["C", 0.05, 0.35, 0.1781], ["C", 0.95, 0.65, 0.1781], ["C", 0.25, 0.75, 0.1781], ["Si", 0.0, 0.0, 0.1425], ["Si", 0.3, 0.1, 0.1425], ["Si", 0.2, 0.4, 0.1425], ["Si", 0.5, 0.5, 0.1425], ["Si", 0.4, 0.8, 0.1425], ["Si", 0.7, 0.9, 0.1425], ["Si", 0.6, 0.2, 0.1425], ["Si", 0.9, 0.3, 0.1425], ["Si", 0.8, 0.6, 0.1425], ["Si", 0.1, 0.7, 0.1425], ["C", 0.25, 0.25, 0.1069], ["C", 0.35, 0.95, 0.1069], ["C", 0.45, 0.65, 0.1069], ["C", 0.55, 0.35, 0.1069], ["C", 0.65, 0.05, 0.1069], ["C", 0.75, 0.75, 0.1069], ["C", 0.85, 0.45, 0.1069], ["C", 0.95, 0.15, 0.1069], ["C", 0.05, 0.85, 0.1069], ["C", 0.15, 0.55, 0.1069], ["Si", 0.1017, 0.1976, 0.0721], ["Si", 0.2004, 0.8996, 0.0713], ["Si", 0.2996, 0.6022, 0.0715], ["Si", 0.398, 0.3029, 0.0718], ["Si", 0.4989, 0.0025, 0.0712], ["Si", 0.6029, 0.7043, 0.0697], ["Si", 0.7012, 0.4025, 0.0717], ["Si", 0.7981, 0.0966, 0.0713], ["Si", 0.8962, 0.798, 0.0702], ["Si", 0.0011, 0.4979, 0.0725], ["C", 0.15, 0.0502, 0.0351], ["C", 0.4456, 0.1567, 0.0355], ["C", 0.3497, 0.453, 0.0353], ["C", 0.6558, 0.5532, 0.0331], ["C", 0.5491, 0.8571, 0.0342], ["C", 0.8423, 0.9465, 0.0325], ["C", 0.7498, 0.2504, 0.0378], ["C", 0.0522, 0.3459, 0.0364], ["C", 0.9517, 0.6439, 0.0368], ["C", 0.2491, 0.7505, 0.0351], ["Si", 0.999, 0.9927, 0.0015], ["Si", 0.3, 0.0989, 0.0006], ["Si", 0.1973, 0.4067, 0.0027], ["Si", 0.4994, 0.5079, 0.0003], ["Si", 0.3998, 0.8029, 0.0008], ["Si", 0.6806, 0.9271, 0.9934], ["Si", 0.5961, 0.2181, 0.0029], ["Si", 0.9041, 0.2799, 0.0038], ["Si", 0.8183, 0.5765, 0.9988], ["Si", 0.0965, 0.6998, 0.0016], ["O", 0.7486, 0.1972, 0.6796], ["Y", 0.8487, 0.6456, 0.5426], ["Y", 0.3371, 0.9361, 0.7273], ["Y", 0.2882, 0.7313, 0.8145], ["Al", 0.887, 0.1459, 0.6443], ["Al", 0.0194, 0.3569, 0.8352], ["O", 0.6424, 0.0853, 0.9749], ["Al", 0.2923, 0.1464, 0.6463], ["O", 0.1869, 0.9344, 0.8347], ["O", 0.1648, 0.1092, 0.6044], ["O", 0.8286, 0.078, 0.7616], ["Al", 0.4445, 0.4994, 0.856], ["Y", 0.9006, 0.5042, 0.9049], ["O", 0.8563, 0.4141, 0.9749], ["O", 0.1139, 0.9184, 0.747], ["O", 0.5295, 0.4807, 0.6035], ["O", 0.6592, 0.2962, 0.7647], ["O", 0.6627, 0.9488, 0.6494], ["O", 0.7547, 0.858, 0.5366], ["O", 0.0528, 0.8482, 0.9767], ["Al", 0.1709, 0.4961, 0.5243], ["O", 0.5491, 0.3604, 0.9762], ["O", 0.9535, 0.1402, 0.9763], ["O", 0.2738, 0.3296, 0.6225], ["O", 0.1119, 0.7692, 0.6625], ["O", 0.6096, 0.8375, 0.7266], ["O", 0.3262, 0.1684, 0.8828], ["O", 1.0, 0.5539, 0.8308], ["O", 0.8767, 0.7718, 0.7095], ["O", 0.2993, 0.1724, 0.4799], ["Al", 0.7012, 0.3871, 0.8126], ["O", 0.4017, 0.8091, 0.498], ["O", 0.448, 0.8471, 0.7901], ["Al", 0.0924, 0.331, 0.6935], ["O", 0.2377, 0.4615, 0.4721], ["O", 0.9477, 0.6487, 0.4504], ["Al", 0.8069, 0.235, 0.7344], ["O", 0.39, 0.1526, 0.8026], ["O", 0.9869, 0.0179, 0.6694], ["O", 0.6677, 0.8466, 0.9484], ["O", 0.4671, 0.4765, 0.7002], ["O", 0.7143, 0.5558, 0.79], ["O", 0.3077, 0.7094, 0.7323], ["Al", 0.2544, 0.7415, 0.528], ["O", 0.5969, 0.0361, 0.8539], ["Y", 0.4226, 0.3044, 0.7439], ["Y", 0.9836, 0.9848, 0.8], ["O", 0.0912, 0.3637, 0.5487], ["O", 0.8503, 0.7887, 0.6167], ["Y", 0.6306, 0.815, 0.88], ["O", 0.488, 0.4342, 0.4795], ["O", 0.3439, 0.9676, 0.6558], ["O", 0.6857, 0.5563, 0.4504], ["O", 0.8427, 0.3397, 0.8437], ["O", 0.8709, 0.5169, 0.5944], ["O", 0.8151, 0.833, 0.817], ["Al", 0.5214, 0.5673, 0.6525], ["O", 0.3505, 0.4462, 0.9006], ["O", 0.511, 0.0975, 0.7226], ["Al", 0.5947, 0.0987, 0.6713], ["O", 0.4807, 0.1863, 0.637], ["Y", 0.6277, 0.9899, 0.7797], ["Al", 0.2464, 0.3108, 0.9089], ["O", 0.2468, 0.2568, 0.9709], ["Al", 0.491, 0.1796, 0.853], ["Al", 0.2397, 0.65, 0.6821], ["Y", 0.9138, 0.5897, 0.6547], ["Al", 0.7227, 0.8082, 0.6817], ["Al", 0.5806, 0.8102, 0.522], ["O", 0.143, 0.5486, 0.9759], ["O", 0.4478, 0.6546, 0.9766], ["Al", 0.1166, 0.2838, 0.5965], ["O", 0.3921, 0.5076, 0.799], ["O", 0.5606, 0.3509, 0.8496], ["Al", 0.7292, 0.9161, 0.5925], ["O", 0.0849, 0.6622, 0.5289], ["O", 0.8494, 0.0613, 0.5954], ["O", 0.7584, 0.629, 0.8719], ["O", 0.4604, 0.3157, 0.5483], ["O", 0.8521, 0.9481, 0.4501], ["O", 0.2229, 0.7469, 0.4543], ["O", 0.8469, 0.6538, 0.9544], ["Al", 0.441, 0.2611, 0.4954], ["O", 0.0288, 0.3417, 0.4498], ["O", 0.4554, 0.6809, 0.8635], ["Y", 0.5381, 0.6397, 0.7487], ["Al", 0.0174, 0.8736, 0.7008], ["O", 0.5525, 0.1477, 0.471], ["Al", 0.8384, 0.6495, 0.8202], ["Y", 0.049, 0.9165, 0.604], ["O", 0.349, 0.9528, 0.9756], ["Al", 0.2422, 0.105, 0.8341], ["O", 0.6741, 0.6348, 0.6722], ["O", 0.6157, 0.6311, 0.531], ["O", 0.7704, 0.2573, 0.4497], ["O", 0.2409, 0.2148, 0.7011], ["O", 0.9573, 0.3285, 0.7314], ["O", 0.1315, 0.506, 0.6849], ["Al", 0.4937, 0.5058, 0.5412], ["O", 0.3858, 0.6903, 0.6458], ["O", 0.0955, 0.1992, 0.8178], ["O", 0.0803, 0.355, 0.8916], ["O", 0.3267, 0.577, 0.5435], ["Al", 0.388, 0.8474, 0.6126], ["O", 0.5371, 0.8707, 0.5789], ["O", 0.2487, 0.8424, 0.5756], ["Al", 0.4422, 0.3262, 0.6041], ["O", 0.1183, 0.0335, 0.4517], ["O", 0.5897, 0.8476, 0.4578], ["O", 0.9999, 0.2918, 0.6429]]}, "definitions": "The barrier for holes is the channel's valence edge less the insulator's, and that for electrons is the insulator's conduction edge less the channel's. By our own rule, the glass's valence edge passes over one filled level for every 20 anions, which in oxides usually puts it 0.2 to 0.7 eV under the highest, and with nitrogen can put it further. Its conduction edge passes over up to as many empty levels that are spread over fewer than ten atoms.", "run_times": ["r²SCAN and HSE06 on the channel's crystal in our DFT code (8 atoms): 9 s on 16 vCPUs (AMD EPYC).", "melt, quench and vibrations of the glass with PET-MAD, 6 runs (115 atoms): 1,015 to 2,264 s each on 4 vCPUs (AMD EPYC, Intel Xeon).", "r²SCAN relaxation of the glass in our DFT code, 6 runs (115 atoms): 102 to 998 s each on 16 vCPUs (AMD EPYC, Intel Xeon).", "levels of the glass in our DFT code, once with HSE06 and twice with dielectric-dependent PBE0, 6 runs (115 atoms): 194 to 282 s each on 16 vCPUs (AMD EPYC, Intel Xeon).", "melt and quench of the insulator on the channel with PET-MAD, 10 runs (240 atoms): 453 to 1,575 s each on 16 vCPUs (AMD EPYC, Intel Xeon).", "r²SCAN relaxation of the stack in our DFT code, 10 runs (240 atoms): 89 to 199 s each on 16 vCPUs (Intel Xeon)."]}